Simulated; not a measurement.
{"formula": "Ca2Co3Ir2B4", "space_group": "Fmmm", "property": "plasma frequency and Fermi velocity", "method": {"name": "r²SCAN", "program": "The DFT code and BoltzTraP2 26.3.1", "known_error": "In our tests on 28 metals, its plasma frequencies missed the measured ones by 13% in the median and were mostly too high, most of all in the magnets Fe and FeSn, at 1.7 and 2.6 times the measured."}, "notes": ["BoltzTraP2 interpolated the bands from 729 irreducible k-points. The sums over the Fermi surface are at 300 K, without spin–orbit coupling. The plasma frequency is Drude's, unscreened. All electrons are taken to have one mean free path λ, which isn't calculated. Correlations that make electrons heavier are left out.", "The remaining notes are on the crystal's structure and ground state.", "r²SCAN puts the magnetic metals Cr, Fe and Co too low in energy beside many of their compounds, so one that has been made can seem unstable, most of all where that element is among its competing phases."], "values": {"plasma_frequency_eV": 2.98, "rms_fermi_velocity_1e5_m_per_s": 2.77, "resistivity_times_mean_free_path_1e-16_ohm_m2": 17.5, "lowest_plasma_frequency_eV": 2.62, "highest_plasma_frequency_eV": 3.54, "resistivity_times_mean_free_path_along_best_axis_1e-16_ohm_m2": 13.4, "resistivity_times_mean_free_path_along_worst_axis_1e-16_ohm_m2": 21.5}, "structure": {"cell": {"a": 5.324, "b": 9.308, "c": 10.786}, "sites": [["Ca", "8i", 0, 0, 0.3568], ["Co", "4a", 0, 0, 0], ["Co", "8f", 0.25, 0.25, 0.25], ["Ir", "8e", 0.25, 0.25, 0], ["B", "16m", 0, 0.1554, 0.1362]], "relaxed_in": "r²SCAN", "starting_structure": "a calculated one from the Open Quantum Materials Database"}, "ground_state": {"method": "r²SCAN", "program": "dft", "energy_above_hull_meV_per_atom": 90, "magnetic_order": "none"}, "notes_on_the_results": {"notes": ["The plasma frequency is 3.54 eV along c, 2.70 along a and 2.62 along b, with a root mean square of 2.98. On their own k-mesh, these sums have 0.54 states per eV and atom at the Fermi level.", "The resistivity times λ is 13.4 × 10⁻¹⁶ Ω m² along c, 19.8 along a and 21.5 along b, with a harmonic mean of 17.5."]}, "run_times": {"this_property": ["r²SCAN single point with band energies, 5 runs (11 atoms, 360 k-points): from 10 s (bands at 115 k-points) to 17 s (bands at 280 k-points) on 16 vCPUs (AMD EPYC), summing to 70 s.", "BoltzTraP2, band interpolation and Boltzmann transport, 3 runs (11 atoms, 6 bands): from 3 s (115 irreducible k-points) to 5 s (729 irreducible k-points) on 4 vCPUs (Intel Xeon), summing to 12 s.", "Together these used 19 vCPU-minutes."]}}